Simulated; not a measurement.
{"material": "amorphous Ge₄₇As₁₆Se₃₇", "nominal_atomic_percent": {"As": 16.0, "Ge": 47.0, "Se": 37.0}, "how_its_cells_were_made": "A learned potential (a NEP) cooled 6 melts of about 100 atoms (starting temperature 1200 K) at 0.7 K/ps, under 0.3 GPa, and another, PET-MAD, annealed them. VASP, in r²SCAN+rVV10 without spin, then relaxed each glass's atoms and volume at 0 K. The melts were cooled under a load, which was chosen to bring six trial glasses near their measured densities. So fast a quench leaves more disorder than a real glass has, and the composition may really crystallise or unmix.", "cell": "Number 6 of 6. One cell's values scatter about the glass's.", "atoms_in_the_cell": {"As": 16, "Ge": 47, "Se": 37}, "structure": {"method": "A learned potential's quench, last relaxed in r²SCAN+rVV10 by our DFT code.", "cubic_cell_side_angstrom": 13.741, "positions_angstrom": {"As": [[5.12, 11.55, 8.45], [12.48, 0.09, 4.34], [5.1, 0.78, 11.27], [1.74, 8.58, 3.36], [9.83, 2.07, 8.96], [11.12, 7.26, 2.11], [12.21, 7.18, 6.18], [12.95, 9.51, 6.68], [7.54, 4.18, 6.03], [11.6, 9.54, 2.79], [9.25, 2.7, 4.94], [0.72, 6.19, 6.58], [9.25, 6.45, 9.23], [4.35, 11.27, 4.58], [2.29, 8.25, 9.31], [11.42, 3.79, 5.37]], "Ge": [[6.8, 10.46, 7.09], [13.07, 5.86, 2.59], [3.8, 3.38, 1.06], [9.59, 12.19, 8.64], [3.64, 1.06, 9.2], [0.42, 7.95, 10.98], [9.17, 6.52, 3.43], [7.32, 9.71, 3.22], [3.96, 6.38, 9.71], [1.47, 8.53, 6.96], [8.7, 4.23, 8.23], [4.28, 9.66, 9.72], [13.66, 1.46, 2.59], [5.01, 3.07, 8.4], [10.32, 3.01, 11.12], [7.13, 3.63, 13.31], [11.58, 6.77, 8.53], [13.57, 9.88, 4.3], [12.33, 3.52, 2.98], [4.93, 2.81, 12.55], [6.02, 10.5, 1.21], [2.64, 12.59, 3.33], [2.64, 10.1, 0.12], [9.21, 10.32, 0.71], [13.52, 5.58, 11.26], [12.05, 1.13, 8.36], [2.07, 12.44, 0.89], [8.91, 4.04, 2.94], [12.68, 10.03, 0.65], [1.11, 6.33, 4.18], [2.41, 0.44, 12.67], [1.64, 4.1, 11.87], [3.82, 12.88, 6.56], [12.74, 1.78, 6.07], [9.3, 13.42, 3.08], [0.7, 8.57, 13.45], [1.7, 2.46, 4.05], [10.84, 12.81, 12.63], [7.6, 12.24, 5.56], [5.87, 12.07, 12.09], [3.17, 9.23, 5.21], [3.93, 4.91, 11.74], [7.5, 1.06, 10.26], [13.52, 1.3, 10.35], [9.85, 5.4, 11.37], [6.73, 8.67, 5.39], [0.61, 12.25, 4.67]], "Se": [[0.67, 13.07, 11.21], [6.86, 3.34, 1.95], [5.24, 12.68, 0.71], [8.05, 5.79, 12.87], [11.7, 6.11, 12.71], [1.43, 12.24, 6.93], [1.43, 2.79, 0.11], [9.25, 11.02, 4.2], [7.24, 9.75, 13.02], [12.22, 8.7, 9.84], [8.63, 1.86, 12.46], [6.85, 3.93, 9.77], [12.32, 2.3, 12.17], [4.26, 5.67, 0.21], [12.72, 4.77, 9.18], [0.86, 6.34, 0.68], [11.93, 12.47, 8.54], [3.89, 5.09, 7.73], [6.05, 2.33, 6.4], [5.84, 7.89, 9.89], [2.77, 4.63, 3.57], [8.95, 9.98, 8.08], [1.19, 2.64, 6.39], [8.79, 12.49, 10.88], [1.7, 2.71, 9.86], [6.86, 13.6, 3.8], [8.9, 12.82, 0.64], [7.58, 7.61, 2.07], [4.75, 7.4, 5.27], [3.62, 0.97, 3.9], [4.29, 8.9, 1.3], [10.52, 3.27, 1.43], [8.76, 7.35, 5.67], [8.74, 13.72, 7.03], [13.31, 12.27, 1.07], [10.97, 10.22, 12.63], [3.56, 10.9, 11.69]]}}, "density": {"method": "The volume that VASP's r²SCAN+rVV10 gave after the learned potential's quench.", "known_error": "It was about 4% under the measured density in 32 chalcogenide glasses and films.", "g_per_cm3": 4.82}, "thermal_conductivity": {"method": "Calculated by the harmonic theory of Allen and Feldman, in r²SCAN+rVV10 without spin, by our plane-wave PAW DFT code. That relaxed the cell's atoms again at its volume, to 0.003 eV/Å, and found its force constants by perturbation theory, at 300 eV and Γ. They were interpolated to 4×4×4 wavevectors, with the long-ranged forces of the Born charges. A mode's diffusivity sums its couplings to the others by the heat flux, and we gave that sum's delta function a Gaussian's standard deviation of 0.47 meV, which is four spacings of the lower half of the modes. The modes have Bose–Einstein statistics, and the structure is frozen at every temperature. Anharmonicity, the long free paths of sound waves, any electrons' heat and a film's interfaces are left out.", "known_error": "It usually reads low, and it failed its check on changes. For about 35 chalcogenide glasses and films at room temperature, it gave a median of about 0.75 of the measured value, and 0.6 to 1.15 for eight in ten. Most bulk selenides read about 0.7, as did Ge₂Sb₂Te₅, the best-measured film, while one laboratory's films and two Te-rich glasses mostly read high. It followed the changes among bulk Ge–Ga–Se glasses, but among like tellurides it did worse than assuming none. Other temperatures are unchecked, and many such glasses soften or crystallise below 600 K.", "at_300_k_w_per_m_k": 0.219, "along_x_y_and_z_at_300_k_w_per_m_k": [0.239, 0.196, 0.22], "by_temperature_w_per_m_k": {"100 K": 0.191, "150 K": 0.206, "200 K": 0.213, "250 K": 0.217, "300 K": 0.219, "400 K": 0.221, "500 K": 0.222, "600 K": 0.222}}, "dielectric_response": {"method": "Perturbation theory in r²SCAN+rVV10 by our DFT code, on one shifted k-point, with the ions' part from the harmonic modes at Γ. One soft mode can dominate that part in a cell.", "known_error": "These weren't checked against measurements, and defect levels in a quenched cell's gap can inflate them. In 99 chalcogenide cells the electronic constant was a median 6% above that of a method in VASP, and the static one 9%. In this cell, the program warned that the k-points may be too few for this response.", "electronic_dielectric_constant": 12.7, "static_dielectric_constant": 18.8, "mean_born_charges_e": {"As": -0.75, "Ge": 1.7, "Se": -1.84}}, "run_times": ["r²SCAN+rVV10 relaxation, perturbation theory with a field and Allen–Feldman sums in our DFT code (100 atoms): 1,004 s on 16 vCPUs (AMD EPYC)."]}